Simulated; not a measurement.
{"series": "The hops that limit the travel of guests between the sites in wurtzite GaN, at the charge -1", "what_changes": "the guest", "about": "These values are gathered from the members' own records, and the series may have further members that aren't given here. A pair of members is compared in the methods that have both. The methods disagree on it if two put it in opposite orders, each by more than any stated margin, and it's otherwise too close to tell if one is within that margin. Signs are counted likewise. A percentage is null where the mean size is within the margin. Agreement between methods doesn't show that they're right.", "quantities": [{"quantity": "the migration volume, in Å³", "methods_and_checks": ["Plane-wave PAW DFT, from supercells' stresses, with each method on its own lattice. This kind missed its check against measurements. The main methods missed five measured migration volumes, all small, by 93% of their mean size on average. Only one was in a host with a gap, germanium, where r²SCAN has the right sign but over twice the size. No saddle's anisotropy was checked. A migration volume can depend on the supercell's size, mostly in oxides and Ge. In r²SCAN a larger supercell changed 13 of 77 migration volumes by over 10% and 0.5 Å³, with a median of 19% among those. Ten of them were among the 32 in oxides, and two among the five in Ge."], "members": [{"member": "an interstitial Cl", "r²SCAN": 4.9, "HSE06": 4.9, "PBEsol": 4.9}, {"member": "an interstitial F", "r²SCAN": 2.4, "HSE06": 2.3, "PBEsol": 2.6}], "agreement": {"margin": 0.7, "all methods": {"on_each_member's_sign": {"agree": 2, "disagree": 0}, "on_each_pair's_order": {"agree": 1, "disagree": 0}}, "HSE06 against r²SCAN": {"on_each_member's_sign": {"agree": 2, "disagree": 0}, "on_each_pair's_order": {"agree": 1, "disagree": 0}, "mean_difference": -0.05, "mean_absolute_difference_as_percent_of_the_mean_size": 1.4, "mean_absolute_difference_in_changes_between_members_as_percent_of_their_mean_size": 4.0}, "PBEsol against r²SCAN": {"on_each_member's_sign": {"agree": 2, "disagree": 0}, "on_each_pair's_order": {"agree": 1, "disagree": 0}, "mean_difference": 0.1, "mean_absolute_difference_as_percent_of_the_mean_size": 2.7, "mean_absolute_difference_in_changes_between_members_as_percent_of_their_mean_size": 8.0}}}]}